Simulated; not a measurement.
{"material": "amorphous Ge₄₀Si₁₉Te₃₂.₈S₈.₂", "family": "chalcogenide glasses", "design": {"Ge": 40, "As": 0, "Sb": 0, "Si": 19, "Ga": 0, "chalcogens": {"Te": 80, "S": 20}}, "nominal_atomic_percent": {"Ge": 40, "Si": 19, "Te": 32.8, "S": 8.2}, "method": "A learned potential (a NEP fitted to r²SCAN-D3) cooled 16 melts of about 400 atoms from 1400 K at 0.5 K/ps in LAMMPS. The melts were cooled under 0.1 GPa, which was then released. The densities and neighbours are the potential's, at 300 K, over the 16 that stayed amorphous. The mean coordination counts an atom's neighbours, which lie within 1.18 times the sum of the covalent radii. The neighbours are counted in the same way. The rest are means over small cells, which the potential quenched faster. r²SCAN-D3 in the DFT code relaxed the atoms without spin, in a cell whose volume the potential had set, and HSE06 was run on the result. A gap lies between a cell's highest filled and lowest empty levels at Γ. The gap without tail states leaves about four orbitals per hundred atoms out of each band. The formation energy is from the elements' crystals, with no correction. The quench is many orders of magnitude faster than any real melt's, and the glass has no hydrogen or pores, so a deposited film may be denser or lighter. This composition may crystallise or unmix when it is really melted. In tests r²SCAN-D3 lowered the potential's resting cells by 20 to 75 meV/atom, so the potential's structures are approximate.", "check_against_measurements": {"summary": "This method's density was compared with 44 bulk chalcogenide glasses. It was 5% low on average and 12% low at worst, and a change between any two was off by 4.4% (root mean square). Between like glasses of one series it did no better than keeping the volume of an atom constant. The error follows the composition, for a reason that is unchecked. Ge–As–Se glasses with at most 25% Ge and at least 60% Se were 6 to 10% too light and GeS₂ 12%, while selenides with 33 to 40% Ge were within 2%, glasses with Ga within about 3%, and tellurides 0 to 5% too light. The number density is the same quantity over the known mean mass, so it has the same errors. No deposited film was compared, and nor was any gap, formation energy or coordination number.", "properties": {"density": {"bar": "met", "least_change_taken_as_resolved": "13%"}, "number density": {"bar": "met", "least_change_taken_as_resolved": "13%"}}}, "density_g_per_cm3": {"mean": 4.513, "standard_error": 0.01}, "atoms_per_nm3": {"mean": 34.458, "standard_error": 0.078}, "mean_coordination": {"mean": 3.213, "standard_error": 0.005}, "formation_energy_ev_per_atom": {"mean": 0.036, "standard_error": 0.004}, "r2scan_gap_ev": {"mean": 0.487, "standard_error": 0.078}, "r2scan_gap_without_tail_states_ev": {"mean": 1.18, "standard_error": 0.034}, "hse06_gap_ev": {"mean": 0.715, "standard_error": 0.111}, "hse06_gap_without_tail_states_ev": {"mean": 1.508, "standard_error": 0.037}, "each_glass_density_g_per_cm3": [4.458, 4.461, 4.463, 4.533, 4.543, 4.568, 4.558, 4.484, 4.564, 4.537, 4.526, 4.547, 4.471, 4.518, 4.473, 4.498], "neighbours": {"Ge": {"Ge": {"number": 1.74, "distance_angstrom": 2.509}, "Si": {"number": 0.609, "distance_angstrom": 2.42}, "S": {"number": 0.09, "distance_angstrom": 2.338}, "Te": {"number": 1.369, "distance_angstrom": 2.715}}, "Si": {"Ge": {"number": 1.283, "distance_angstrom": 2.42}, "Si": {"number": 0.946, "distance_angstrom": 2.365}, "S": {"number": 0.686, "distance_angstrom": 2.16}, "Te": {"number": 1.086, "distance_angstrom": 2.549}}, "S": {"Ge": {"number": 0.44, "distance_angstrom": 2.338}, "Si": {"number": 1.589, "distance_angstrom": 2.16}}, "Te": {"Ge": {"number": 1.67, "distance_angstrom": 2.715}, "Si": {"number": 0.629, "distance_angstrom": 2.549}, "Te": {"number": 0.029, "distance_angstrom": 2.985}}}, "small_cells": {"asked": 6, "relaxed": 6, "with_hse06": 6, "whose_relaxation_ended_early": 0, "with_crystalline_order": 0}, "run_times": ["a learned potential's quench at 0.5 K/ps in LAMMPS, 4 melts to a run, 4 runs (399 to 400 atoms): 5,555 to 6,778 s each on 4 vCPUs (AMD EPYC).", "a learned potential's quench of 6 small cells in LAMMPS (80 atoms): 251 s on 4 vCPUs (Intel Xeon).", "r²SCAN-D3 relaxation, 6 runs (78 to 80 atoms): 108 to 264 s each on 16 vCPUs (AMD EPYC, Intel Xeon).", "r²SCAN-D3 single point, 6 runs (78 to 80 atoms): 8 to 12 s each on 16 vCPUs (AMD EPYC).", "HSE06 single point, 6 runs (78 to 80 atoms): 30 to 83 s each on 16 vCPUs (AMD EPYC, Intel Xeon)."]}